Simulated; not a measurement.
{"material": "amorphous PrTaO₄ on GaN", "family": "amorphous insulators on GaN and silicon carbide", "design": {"channel": "GaN", "host": "Pr", "guest": "Ta", "share": 0.5, "nitrogen": 0}, "what": "one cell of amorphous PrTaO₄", "formula": "Pr16Ta16O64", "method": "Quenched from the melt with the learned potential PET-MAD, which also gave the vibrations, and relaxed with its cell in r²SCAN (our DFT code). The gap with vibrations is from one snapshot, so its difference from the gap at rest is noisy. A gap is at Γ. It passes over one filled level for every 20 anions, and up to as many empty ones that are spread over fewer than ten atoms. The optical permittivity is from r²SCAN in VASP.", "check_against_measurements": {"summary": "Barriers for holes were compared with 18 photoemission values from three groups, mostly of simple oxides on GaN. A change of insulator within one group's values was 0.63 eV off, against 1.03 eV for predicting no change, but among the metal oxides alone it was hardly better than predicting no change. Barriers for electrons failed the same check (1.6 eV off, no better than no change), and oxynitrides, the interface's own dipole and the other properties are unchecked.", "properties": {"barrier for holes": {"bar": "missed, with an error in a change of 0.63 eV, where 0.5 was allowed and predicting no change gives 1.03", "least_change_taken_as_resolved": "0.65 eV"}}, "failed": {"barrier for electrons": "an error in a change of 1.63 eV, against a bar of 0.50 and 1.60 for predicting no change"}}, "known_limit": "Against 12 measured cases on GaN and SiC, ten of this method's conduction edges were within about 0.8 eV, as often high as low. MgO's was about 3 eV too low, and that of an oxide of Al and Ti 1.5 eV too high. So a change in the barrier for electrons between insulators was no better than predicting none. Where our DFT code holds a lanthanide's 4f shell in the core, it uses pslibrary's PAW files with an added f projector. That projector was set by agreement with VASP, so a repeat in VASP isn't wholly independent.", "caveats": ["The learned potential treated Pr as La. DFT has Pr with its 4f shell in the core, so the edges leave out any 4f levels.", "By our own rule, a cell is partly crystallised if its cations' strongest Bragg peak is over half a perfect crystal's. Glassy ones have 0.15 to 0.4 of it, and some lie between.", "The hybrid's gaps of these glasses can miss those of real films by about 2 eV either way. Silica's is 9.9 eV against a measured 8.9 (Afanas'ev and Stesmans, 2000), and MgO's barriers on GaN are 2.3 eV for holes and 0.1 for electrons, against a measured 1.2 and 2.8 (Supardan and colleagues, 2019)."], "quench_ps": 14.1, "partly_crystallised": false, "density_g_cm3": 7.117, "optical_permittivity_zz": 4.014, "gap_ev": {"r2scan": 4.089, "hse06": 5.122, "dielectric_dependent_pbe0": 5.879, "dielectric_dependent_pbe0_with_vibrations": 5.9}, "cations": {"Pr": {"anions_around": 7.375, "median_bond_angstrom": 2.485}, "Ta": {"anions_around": 5.5, "median_bond_angstrom": 1.947}}, "largest_force_left_ev_angstrom": 0.025, "structure_from_learned_potential": {"lattice_angstrom": [[11.431, 0.0, 0.0], [0.0, 11.431, 0.0], [0.0, 0.0, 11.431]], "sites_fractional": [["Pr", 0.406, 0.2437, 0.1682], ["O", 0.7484, 0.2718, 0.2336], ["O", 0.6296, 0.5145, 0.6272], ["O", 0.0815, 0.966, 0.5773], ["Pr", 0.8595, 0.7989, 0.8541], ["Ta", 0.6739, 0.386, 0.1419], ["Ta", 0.9304, 0.3291, 0.6751], ["Ta", 0.1348, 0.714, 0.9681], ["O", 0.6822, 0.8959, 0.7346], ["O", 0.8785, 0.5766, 0.94], ["O", 0.7901, 0.3689, 0.0095], ["Ta", 0.537, 0.9197, 0.8018], ["O", 0.8588, 0.7658, 0.3073], ["O", 0.8923, 0.1669, 0.4275], ["O", 0.4973, 0.0903, 0.2888], ["Ta", 0.7723, 0.6108, 0.5979], ["Ta", 0.2621, 0.9899, 0.9922], ["O", 0.9799, 0.1696, 0.6486], ["Pr", 0.0732, 0.6004, 0.6581], ["O", 0.8358, 0.1242, 0.0196], ["O", 0.0007, 0.7824, 0.0382], ["O", 0.8505, 0.2399, 0.8152], ["O", 0.3707, 0.0211, 0.5106], ["O", 0.638, 0.1036, 0.8465], ["O", 0.0476, 0.3963, 0.7743], ["Pr", 0.7792, 0.0664, 0.6551], ["O", 0.6116, 0.39, 0.4277], ["O", 0.8992, 0.9845, 0.8027], ["Ta", 0.2055, 0.3956, 0.8615], ["Pr", 0.8664, 0.6445, 0.1399], ["Pr", 0.8735, 0.3706, 0.3744], ["O", 0.862, 0.5445, 0.4872], ["O", 0.3578, 0.5976, 0.3089], ["O", 0.3816, 0.2613, 0.4101], ["Pr", 0.5587, 0.5908, 0.3489], ["Pr", 0.0208, 0.116, 0.8751], ["O", 0.5957, 0.2497, 0.0435], ["Pr", 0.2598, 0.9171, 0.6597], ["O", 0.4399, 0.6235, 0.5164], ["O", 0.3731, 0.1151, 0.0046], ["Pr", 0.4513, 0.23, 0.834], ["O", 0.5148, 0.4166, 0.1899], ["O", 0.1594, 0.187, 0.4682], ["O", 0.235, 0.7982, 0.3973], ["O", 0.7402, 0.5043, 0.2426], ["Ta", 0.7373, 0.8451, 0.3802], ["Ta", 0.6114, 0.3518, 0.58], ["O", 0.6487, 0.3532, 0.8306], ["O", 0.2527, 0.4959, 0.734], ["O", 0.2396, 0.3747, 0.1862], ["O", 0.0651, 0.7267, 0.8163], ["O", 0.4571, 0.3517, 0.6476], ["Ta", 0.2891, 0.6543, 0.453], ["O", 0.3435, 0.375, 0.9547], ["Ta", 0.0843, 0.3614, 0.1403], ["Pr", 0.5272, 0.9095, 0.1765], ["O", 0.587, 0.1699, 0.5527], ["O", 0.2009, 0.0227, 0.8384], ["O", 0.4431, 0.6266, 0.9239], ["O", 0.7753, 0.3044, 0.5945], ["O", 0.6703, 0.6322, 0.8276], ["O", 0.013, 0.2502, 0.2272], ["O", 0.1857, 0.5302, 0.4825], ["O", 0.245, 0.7108, 0.6178], ["O", 0.6944, 0.7116, 0.4953], ["Ta", 0.7545, 0.4912, 0.8763], ["O", 0.7184, 0.9586, 0.2554], ["Pr", 0.2467, 0.3405, 0.5597], ["Pr", 0.1472, 0.8648, 0.2362], ["Pr", 0.4394, 0.5991, 0.719], ["O", 0.122, 0.0296, 0.0604], ["Pr", 0.344, 0.5567, 0.1054], ["O", 0.2543, 0.8236, 0.938], ["O", 0.432, 0.0368, 0.7575], ["O", 0.2483, 0.2648, 0.7681], ["Ta", 0.586, 0.6855, 0.989], ["O", 0.8794, 0.7097, 0.6685], ["O", 0.5197, 0.6875, 0.139], ["Ta", 0.4652, 0.1293, 0.4449], ["O", 0.4499, 0.806, 0.7286], ["O", 0.1937, 0.6924, 0.1301], ["O", 0.0111, 0.382, 0.5447], ["O", 0.996, 0.4862, 0.193], ["O", 0.577, 0.803, 0.3361], ["O", 0.0319, 0.0069, 0.3321], ["Pr", 0.8685, 0.0912, 0.227], ["O", 0.0965, 0.3115, 0.9821], ["O", 0.5327, 0.8605, 0.958], ["Ta", 0.036, 0.088, 0.4788], ["O", 0.732, 0.7642, 0.0285], ["O", 0.788, 0.9469, 0.4943], ["O", 0.6519, 0.5295, 0.0242], ["O", 0.3215, 0.9256, 0.1436], ["O", 0.1726, 0.5477, 0.9552], ["Ta", 0.7296, 0.2131, 0.9322], ["O", 0.838, 0.4816, 0.7253]]}, "structure_after_r2scan": {"lattice_angstrom": [[11.299, 0.17, -0.193], [0.17, 11.045, -0.137], [-0.193, -0.137, 11.551]], "sites_fractional": [["Pr", 0.4053, 0.2505, 0.146], ["O", 0.7661, 0.2819, 0.2308], ["O", 0.6267, 0.5242, 0.6336], ["O", 0.0595, 0.9167, 0.5767], ["Pr", 0.8449, 0.8018, 0.8642], ["Ta", 0.6773, 0.3948, 0.1424], ["Ta", 0.9209, 0.321, 0.6737], ["Ta", 0.1023, 0.7004, 0.983], ["O", 0.6727, 0.8884, 0.7333], ["O", 0.8869, 0.583, 0.9519], ["O", 0.7971, 0.3692, 0.012], ["Ta", 0.5253, 0.9275, 0.7905], ["O", 0.8767, 0.7597, 0.3236], ["O", 0.918, 0.1822, 0.4124], ["O", 0.5088, 0.1096, 0.27], ["Ta", 0.7646, 0.6203, 0.5991], ["Ta", 0.2767, 0.9713, 0.9866], ["O", 0.9616, 0.151, 0.6419], ["Pr", 0.0634, 0.62, 0.6418], ["O", 0.8493, 0.1194, 0.0172], ["O", 0.9773, 0.7977, 0.0419], ["O", 0.8387, 0.2282, 0.8084], ["O", 0.3987, 0.9923, 0.4737], ["O", 0.6337, 0.0978, 0.8537], ["O", 0.0358, 0.3419, 0.797], ["Pr", 0.7672, 0.0641, 0.668], ["O", 0.584, 0.4031, 0.4259], ["O", 0.8972, 0.9812, 0.8054], ["Ta", 0.1945, 0.3819, 0.867], ["Pr", 0.8496, 0.6588, 0.1457], ["Pr", 0.901, 0.3866, 0.3626], ["O", 0.8689, 0.5465, 0.5025], ["O", 0.3526, 0.6217, 0.2982], ["O", 0.3553, 0.2477, 0.4152], ["Pr", 0.5567, 0.6088, 0.3404], ["Pr", 0.0344, 0.1099, 0.8668], ["O", 0.601, 0.2521, 0.0453], ["Pr", 0.2646, 0.926, 0.6194], ["O", 0.4398, 0.6244, 0.5101], ["O", 0.3835, 0.1069, 0.9896], ["Pr", 0.4582, 0.2388, 0.8336], ["O", 0.5149, 0.4303, 0.1816], ["O", 0.1676, 0.1222, 0.5242], ["O", 0.2298, 0.8067, 0.4179], ["O", 0.7363, 0.5172, 0.2533], ["Ta", 0.7607, 0.859, 0.3812], ["Ta", 0.5982, 0.3598, 0.5735], ["O", 0.6468, 0.3613, 0.8392], ["O", 0.2188, 0.4934, 0.7448], ["O", 0.2493, 0.3969, 0.1864], ["O", 0.0534, 0.7089, 0.8265], ["O", 0.4459, 0.367, 0.651], ["Ta", 0.2864, 0.6481, 0.447], ["O", 0.3433, 0.3735, 0.9583], ["Ta", 0.0936, 0.3831, 0.1341], ["Pr", 0.5603, 0.9275, 0.1578], ["O", 0.5803, 0.1754, 0.5466], ["O", 0.2163, 0.9891, 0.8303], ["O", 0.4397, 0.6183, 0.9149], ["O", 0.7644, 0.3079, 0.5928], ["O", 0.6737, 0.6414, 0.8385], ["O", 0.0423, 0.2667, 0.2286], ["O", 0.1885, 0.5176, 0.475], ["O", 0.246, 0.7034, 0.6176], ["O", 0.697, 0.7276, 0.4926], ["Ta", 0.7614, 0.4942, 0.8814], ["O", 0.7504, 0.9728, 0.2581], ["Pr", 0.2346, 0.3213, 0.5683], ["Pr", 0.1799, 0.8667, 0.2367], ["Pr", 0.4113, 0.596, 0.7117], ["O", 0.1381, 0.0263, 0.0505], ["Pr", 0.3391, 0.5699, 0.0979], ["O", 0.2397, 0.7913, 0.9723], ["O", 0.4356, 0.0534, 0.7247], ["O", 0.2524, 0.2523, 0.771], ["Ta", 0.5741, 0.6934, 0.983], ["O", 0.8692, 0.7186, 0.6773], ["O", 0.5114, 0.6982, 0.131], ["Ta", 0.4676, 0.1262, 0.4272], ["O", 0.4385, 0.8088, 0.7171], ["O", 0.1588, 0.6795, 0.1498], ["O", 0.0221, 0.3784, 0.5643], ["O", 0.9817, 0.4959, 0.196], ["O", 0.6039, 0.8164, 0.3175], ["O", 0.04, 0.9897, 0.3337], ["Pr", 0.9012, 0.1028, 0.2195], ["O", 0.1114, 0.2878, 0.9949], ["O", 0.5038, 0.8685, 0.9453], ["Ta", 0.0207, 0.0542, 0.4902], ["O", 0.7101, 0.7947, 0.0347], ["O", 0.8238, 0.9662, 0.4962], ["O", 0.6658, 0.5445, 0.0329], ["O", 0.3472, 0.9277, 0.1436], ["O", 0.1468, 0.5223, 0.9831], ["Ta", 0.7361, 0.2104, 0.9353], ["O", 0.8446, 0.4813, 0.7347]]}, "run_times": ["r²SCAN and HSE06 on the channel's crystal in our DFT code (4 atoms): 11 s on 16 vCPUs (Intel Xeon).", "melt, quench and vibrations of the glass with PET-MAD, 6 runs (96 atoms): 1,605 to 1,787 s each on 4 vCPUs (AMD EPYC).", "r²SCAN relaxation of the glass in our DFT code, 6 runs (96 atoms): 270 to 1,523 s each on 16 vCPUs (Intel Xeon).", "levels of the glass in our DFT code, once with HSE06 and twice with dielectric-dependent PBE0, 6 runs (96 atoms): 278 to 512 s each on 16 vCPUs (Intel Xeon).", "melt and quench of the insulator on the channel with PET-MAD, 10 runs (279 atoms): 1,014 to 1,425 s each on 16 vCPUs (AMD EPYC).", "r²SCAN relaxation of the stack in our DFT code, 10 runs (369 atoms): 547 to 2,892 s each on 16 vCPUs (Intel Xeon)."]}